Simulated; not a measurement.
{"formula": "Pt3Ag7", "space_group": "C2/m", "property": "orbital make-up of the electronic states", "method": {"name": "r²SCAN, with Löwdin's projections of the states", "program": "our DFT code", "known_error": "In our tests on 61 crystals, our DFT code and VASP agreed within 0.05 eV on a centre and 1 point on a share nine times in ten, but another choice of orbitals often changes a share by 10 to 60% of itself, and typically moves a centre by 0.1 eV, or by 0.3 for an early metal's d and 0.7 for a metal's p."}, "notes": ["Our DFT code projects the states on free atoms' orbitals, made orthogonal by Löwdin's method, and our own script averages over energy, so counts and shares are approximate.", "A shell's centre is the mean energy of the middle 80% of its filled states, over all its element's atoms, and its marks are the means around their 10% and 90% points. Its count includes its share of the bonds, so a formally empty shell has one too.", "Energies are from the Fermi level, and states are counted down to −12 eV. A shell may have gaps between its marks, so its centre is a mean and needn't be a level. Weight in a distant band can pull a mark far out, and the centre too.", "Densities of states are of both spins, and are converged to about 5%, except beside narrow peaks and in dips. Those at the Fermi level are averaged over about 0.1 eV, so beside a steep edge they take in its tail.", "These states are calculated without spin–orbit coupling, which would split Pt 5d."], "caution": "Some of these results are doubtful; see the notes after them.", "structure": {"cell": {"a": 14.556, "b": 4.062, "c": 5.706, "beta": 101.54}, "sites": [["Pt", "2a", 0, 0, 0], ["Pt", "4i", 0.2013, 0, 0.5944], ["Ag", "2c", 0, 0, 0.5], ["Ag", "4i", 0.1999, 0, 0.098], ["Ag", "4i", 0.3999, 0, 0.202], ["Ag", "4i", 0.3995, 0, 0.7014]], "relaxed_in": "r²SCAN", "starting_structure": "a calculated one from the Alexandria database"}, "values": {"filled_shells": {"Pt 5d": {"electrons_per_atom": 9.3, "centre_eV": -2.18, "lower_mark_eV": -5.0, "upper_mark_eV": -0.8}, "Ag 4d": {"electrons_per_atom": 9.8, "centre_eV": -4.44, "lower_mark_eV": -5.8, "upper_mark_eV": -2.5}}, "states_at_the_fermi_level_per_eV_per_atom": 0.32, "mean_states_per_eV_per_atom_in_ranges_from_the_fermi_level": {"−1.5 to 0 eV": 1.0, "−0.3 to 0 eV": 0.39, "0 to 0.3 eV": 0.29, "0 to 1.5 eV": 0.25}, "shares_at_the_fermi_level_percent": {"Pt 5d": 36, "Ag 4d": 14, "the rest": 50}, "states_at_the_fermi_level_per_eV_per_atom_of_its_element": {"Pt 5d": 0.38, "Ag 4d": 0.064}}, "ground_state": {"method": "r²SCAN", "program": "our DFT code", "energy_above_hull_meV_per_atom": 44, "magnetic_order": "none"}, "notes_on_the_results": {"notes": ["Within 1.5 eV of the Fermi level the density of states, per eV and atom and averaged over about 0.1 eV, is highest (1.91) at −1.45 eV. It stays above half of that from −2.03 to −0.73 eV, which reaches beyond those 1.5 eV. Within 1.5 eV of the Fermi level it is lowest (0.21) at +1.00 eV.", "The rest of the states lies in shells that aren't named, such as most elements' outer s, or in no orbital, as between the atoms. At the Fermi level it is so large that the named shells are a poor description. Most metals' empty p shells aren't projected on, so their neighbours' counts and shares take in part of that weight."]}, "run_times": {"this_property": ["Our DFT code, r²SCAN single point with density of states (10 atoms, 567 k-points, 3,468-point k-mesh for the density of states): 2.0 min on 16 vCPUs (Intel Xeon)."]}}